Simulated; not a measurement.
{"formula": "MoO3", "space_group": "Pnma", "property": "the electronic and static permittivities, Born charges and optical vibrations at Γ", "method": {"name": "the dielectric response, starting from the crystal as relaxed in HSE06", "program": "our DFT code", "run_in": "HSE06", "by_quantity": ["birefringence: HSE06, of the electrons alone, at long wavelengths; in size", "refractive index: HSE06, of the electrons alone, at long wavelengths"], "in_general": "Perturbation theory gives the electronic permittivity and, except in most magnets, the Born charges. Where it can't take the ground state's functional, another stands in. Harmonic vibrations give the ions' part. Against measurements, r²SCAN's electronic permittivity was typically 5% off (HSE06's 2%), at worst 31% high or 66% low, and the top frequency 3%. Across 120 crystals, r²SCAN's static permittivity was typically 4% off below 20, and 21% above. Our DFT code gives the electrons' response and force constants. A repeat uses VASP. Our own scripts take slopes where runs give only forces or Berry phases, impose symmetry and sum rules, find the modes, and apply Gonze and Lee's formulas.", "caveats": ["Our DFT code calculated the response to a field and the vibrations at Γ by perturbation theory in HSE06, for the relaxed crystal. The force constants come from a coarser k-mesh than usual, and are corrected by the change that r²SCAN shows between the two. The field's k-mesh was a little too coarse. So the response is corrected by two thirds of the change that r²SCAN shows from that mesh to a converged one, since HSE06's electronic permittivity changed by about that share in our tests."]}, "caution": "Some of these results are doubtful; see the notes after them.", "values": {"electronic_permittivity": 3.84, "static_permittivity": 11.0, "refractive_index": 1.958, "birefringence": 0.352, "lowest_optical_vibration_at_Γ_in_cm⁻¹": 14, "highest_vibration_at_Γ_without_the_longitudinal_shift_in_cm⁻¹": 1103, "highest_vibration_at_Γ_with_the_longitudinal_shift_in_cm⁻¹": 1103}, "structure": {"cell": {"a": 16.368, "b": 3.652, "c": 3.908}, "sites": [["Mo", "4c", 0.0896, 0.25, 0.0768], ["O", "4c", 0.0771, 0.25, 0.5158], ["O", "4c", 0.1899, 0.25, 0.0329], ["O", "4c", 0.4436, 0.25, 0.4988]], "relaxed_in": "HSE06", "starting_structure": "a measured one from the Crystallography Open Database"}, "notes_on_the_results": {"notes": ["Our DFT code calculated the response to a field and the vibrations at Γ by perturbation theory in HSE06, for the relaxed crystal. The force constants come from a coarser k-mesh than usual, and are corrected by the change that r²SCAN shows between the two. The field's k-mesh was a little too coarse. So the response is corrected by two thirds of the change that r²SCAN shows from that mesh to a converged one, since HSE06's electronic permittivity changed by about that share in our tests. Uncorrected, its mean is 3.79.", "Electronic permittivity ε∞, with the ions held: 3.04 along a, 4.39 along b and 4.08 along c, with a mean of 3.84. Well below the gap and above the vibrations, the mean gives a refractive index of 1.958, and the birefringence is 0.352. Light that passes straight through the layers has indices of 2.021 and 2.095, which differ by 0.074.", "Born charges in e, as means over directions: Mo +5.90 (principal values +3.81, +6.59 and +7.31), O1 −2.13 (principal values −4.79, −1.11 and −0.50), O2 −1.05 (principal values −2.08, −0.54 and −0.53), O3 −2.72 (principal values −5.67, −1.53 and −0.97).", "Static permittivity, with the ions free and the cell held: 4.12 along a, 20.6 along b and 8.21 along c, with a mean of 11.0. For a field straight across the layers it is 4.12. Of the 7.16 that the ions add to the mean, 3.17 comes from the vibration at 275 cm⁻¹ (kinetic energy 71% O and 29% Mo), 1.65 from that at 542 cm⁻¹ (96% O) and 0.67 from that at 815 cm⁻¹ (90% O). The lowest vibration that adds 0.1 or more is at 192 cm⁻¹ (100% O), and adds 0.60. The polar vibrations' mean frequency, weighted by what each adds and taken over inverse squares, is 317 cm⁻¹. That leaves out those under 192 cm⁻¹, which together add under 0.01.", "Optical vibrations at Γ, without the longitudinal shift, run from 14 to 1103 cm⁻¹, and number 45. The lowest one's kinetic energy is 67% Mo and 33% O, and the highest one's 85% O and 15% Mo. With the field that a long polar wave brings, the highest frequency in any direction is 1103 cm⁻¹.", "The lowest frequency is too near zero to tell whether the crystal would distort, since for such a vibration a real one under 20 cm⁻¹ can't be told from an imaginary one."], "on_the_method": {"caveats": ["The lowest frequency is too near zero to tell whether the crystal would distort, since for such a vibration a real one under 20 cm⁻¹ can't be told from an imaginary one."]}}, "run_times": {"this_calculation": ["Our DFT code, HSE06 DFPT Γ-point phonons with their ground state (16 atoms, 18 k-points): 9.4 min on 16 vCPUs (AMD EPYC).", "Our DFT code, r²SCAN DFPT Γ-point phonons with their ground state, 2 runs (16 atoms): 56 s (18 k-points) and 77 s (40 k-points) on 16 vCPUs (AMD EPYC).", "Our DFT code, HSE06 single point (16 atoms, 16 k-points): 33 s on 16 vCPUs (AMD EPYC).", "Our DFT code, HSE06 DFPT permittivity and Born charges with their ground state (16 atoms, 16 k-points): 8.0 min on 16 vCPUs (Intel Xeon).", "Our DFT code, r²SCAN DFPT permittivity and Born charges with their ground state (16 atoms, 16 k-points): 1.7 min on 4 vCPUs (Intel Xeon).", "Our DFT code, r²SCAN DFPT permittivity and Born charges with their ground state (16 atoms, 40 k-points, 160-point k-mesh for the field's response in a reduced basis): 52 s on 16 vCPUs (AMD EPYC).", "Together these used 5.7 vCPU-hours."]}}